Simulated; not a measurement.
{"formula": "KAuSe2", "space_group": "P4/mbm", "property": "Seebeck coefficient against doping and temperature", "of": {"carriers": "holes"}, "method": {"name": "Boltzmann equation at a constant relaxation time, on HSE06's bands with spin–orbit coupling", "program": "The DFT code and BoltzTraP2 26.3.1", "known_error": "In our tests on 16 doped crystals with gaps under 1 eV in r²SCAN, it missed 66 measured coefficients by 20 μV/K in the median, and nine in ten by under 70. Our tests had bands that were fitted to HSE06's levels at fewer k-points."}, "notes": ["Each mass is that of one parabolic band with as many holes and the same conductivity or Seebeck coefficient.", "The values without an axis are for grains of all orientations side by side.", "While one sign of carrier conducts, the coefficient depends on how the relaxation time changes with energy, and not on its length. The second set of values has scattering in proportion to the density of states, which in doped crystals missed measurements by more, nearly always falling short, and sometimes had the wrong sign.", "Doping only moves the Fermi level in the static crystal's bands, which is crude at 10²¹ per cm³. Phonon drag and polarons are left out, and whether the crystal can be so doped or so heated isn't calculated."], "caution": "The crystal's structure or ground state is in some doubt; see the notes after the results.", "values": {"net_doping_per_cm3": [1e+18, 1e+19, 1e+20, 1e+21], "seebeck_coefficient_microvolt_per_K": {"300 K": [586, 388, 197, 74], "600 K": [691, 493, 299, 144], "900 K": [762, 566, 371, 195]}, "seebeck_coefficient_with_scattering_by_density_of_states_microvolt_per_K": {"300 K": [551, 353, 162, 7], "600 K": [623, 424, 228, 53], "900 K": [675, 478, 282, 102]}, "seebeck_coefficient_by_axis_microvolt_per_K": {"a": {"300 K": [584, 387, 196, 68], "600 K": [682, 484, 290, 128], "900 K": [743, 545, 349, 169]}, "c": {"300 K": [604, 406, 213, 123], "600 K": [768, 571, 380, 236], "900 K": [857, 673, 477, 291]}}, "conductivity_over_relaxation_time_1e18_per_ohm_m_s": {"300 K": [0.019, 0.19, 1.9, 17], "600 K": [0.018, 0.18, 1.8, 16], "900 K": [0.016, 0.15, 1.5, 14]}, "conductivity_over_relaxation_time_by_axis_1e18_per_ohm_m_s": {"a": {"300 K": [0.026, 0.26, 2.6, 23], "600 K": [0.024, 0.24, 2.3, 20], "900 K": [0.019, 0.19, 1.9, 17]}, "c": {"300 K": [0.0043, 0.043, 0.45, 5.5], "600 K": [0.0055, 0.055, 0.57, 7.2], "900 K": [0.0076, 0.076, 0.77, 9.0]}}, "undoped_seebeck_coefficient_microvolt_per_K": {"900 K": -451}, "undoped_seebeck_coefficient_with_scattering_by_density_of_states_microvolt_per_K": {"900 K": -240}, "undoped_seebeck_coefficient_by_axis_microvolt_per_K": {"a": {"900 K": 661}, "c": {"900 K": -950}}, "undoped_conductivity_over_relaxation_time_1e18_per_ohm_m_s": {"900 K": 0.0011}, "undoped_conductivity_over_relaxation_time_by_axis_1e18_per_ohm_m_s": {"a": {"900 K": 0.00053}, "c": {"900 K": 0.0024}}, "undoped_carriers_of_each_sign_per_cm3": {"900 K": 2.2e+16}, "fermi_level_below_the_valence_band_top_eV": {"300 K": [-0.12, -0.05, 0.02, 0.16], "600 K": [-0.28, -0.17, -0.04, 0.13], "900 K": [-0.49, -0.31, -0.13, 0.08]}, "conductivity_mass_in_electron_masses": {"300 K": [1.5, 1.5, 1.5, 1.6], "600 K": [1.6, 1.6, 1.6, 1.8], "900 K": [1.8, 1.8, 1.8, 2.0]}, "seebeck_mass_in_electron_masses": {"300 K": [2.0, 2.0, 2.0, 2.5], "600 K": [2.3, 2.3, 2.4, 2.9], "900 K": [2.7, 2.7, 2.8, 3.1]}, "highest_power_factor_over_relaxation_time_1e10_W_per_m_K2_s": {"300 K": 9.6, "600 K": 33, "900 K": 53}, "doping_at_that_power_factor_per_cm3": {"300 K": 1e+21, "600 K": 1e+21, "900 K": 1e+21}, "seebeck_coefficient_at_that_power_factor_microvolt_per_K": {"300 K": 74, "600 K": 144, "900 K": 195}, "with_a_coefficient_of_at_least_100_microvolt_per_K": {"highest_power_factor_over_relaxation_time_1e10_W_per_m_K2_s": {"300 K": 8.1}, "doping_at_that_power_factor_per_cm3": {"300 K": 3e+20}, "seebeck_coefficient_at_that_power_factor_microvolt_per_K": {"300 K": 122}}, "gap_of_these_bands_eV": 1.6}, "structure": {"cell": {"a": 7.643, "c": 3.679}, "sites": [["K", "2a", 0, 0, 0], ["Au", "2d", 0, 0.5, 0], ["Se", "4h", 0.155, 0.655, 0.5]], "relaxed_in": "r²SCAN+rVV10", "starting_structure": "a measured one from the Crystallography Open Database"}, "ground_state": {"method": "r²SCAN+rVV10", "program": "dft", "energy_above_hull_meV_per_atom": 0, "magnetic_order": "none"}, "notes_on_the_results": {"notes": ["HSE06's levels were calculated at every k-point. A rough fit to them, from r²SCAN's bands, served only to choose the first of those k-points.", "The bands have a gap of 1.60 eV, against a gap of 0.98 eV in r²SCAN with spin–orbit coupling.", "Within 0.3 eV of their top, the valence bands have maxima at Γ (one valley), at Γ (one valley, 0.14 eV lower), at a point near k = (0.35, 0, 0.5) (4 valleys, 0.20 eV lower) and at Γ (one valley, 0.29 eV lower). Here k is in the reciprocal axes of the conventional cell. Valleys with a barrier of under 15 meV between them count as one. Where two bands cross, the interpolation can make the crossing look like a valley.", "The sums count the calculated bands' states within 1.2 eV of the band edges, with BoltzTraP2's limit on the Fermi function's argument (fd._FD_XMAX) set to 60. For the second set, our script finds the mean squared velocity at each energy in bins of 0.005 meV, on up to eight randomly shifted k-meshes.", "BoltzTraP2 interpolated the bands from 262 k-points that symmetry leaves distinct, and misses further points near the edges by about 1 meV. As a check, the sums were repeated with those further points in the interpolation, with other random shifts. That changes the given tables of Seebeck coefficients and conductivities by 1% or less, with a coefficient's size taken as at least 86 μV/K and at most 500.", "The undoped values hang on the gap, and the coefficient above all on the assumption that electrons and holes have the same relaxation time. At 900 K they hold only for a perfect crystal, since a real one's defects can outnumber so few carriers. At 300 and 600 K so few carriers cross the gap that they aren't given.", "The highest power factor is sought among the dopings of 10¹⁷ to 10²¹ per cm³ that give the coefficient the carriers' own sign, and leave the Fermi level within 0.5 eV of the gap. At 300, 600 and 900 K it is still rising at one of those limits. At 300 K its coefficient is under 100 μV/K in size, so the carriers' own conduction of heat would leave a poor thermoelectric.", "The remaining notes are on the crystal's structure and ground state.", "Learned potentials relaxed some other structures of this formula and put them higher, and DFT didn't calculate them, so one may still be lower.", "At its size, the gap in r²SCAN+rVV10 is typically 20 to 40% too narrow, by our tests, and can be under half the real one."]}, "run_times": {"this_property": ["r²SCAN single point, 2 runs (8 atoms): 6 s (54 k-points) and 15 s (180 k-points) on 4 vCPUs (AMD EPYC).", "r²SCAN single point with band energies, 4 runs (8 atoms, 54 k-points): from 8 s (bands at 11 k-points) to 12 s (bands at 54 k-points) on 4 vCPUs (AMD EPYC), summing to 39 s.", "r²SCAN+SOC single point with band energies, 4 runs (8 atoms, 54 k-points): from 9 s (bands at 30 k-points) to 27 s (bands at 113 k-points) on 16 vCPUs (AMD EPYC), summing to 72 s.", "r²SCAN+SOC single point with band energies, 2 runs (8 atoms, 54 k-points): 11 s (bands at 5 k-points) and 13 s (bands at 9 k-points) on 4 vCPUs (AMD EPYC).", "Gaussian-process model of a hybrid's correction to the bands, 4 runs: 1 to 2 s each on 4 vCPUs (AMD EPYC), summing to 7 s.", "HSE06+SOC single point with band energies, 4 runs (8 atoms, 45 k-points, light settings): from 47 s to 96 s (both of those: bands at 9 k-points) on 16 vCPUs (AMD EPYC), summing to 5.2 min.", "HSE06+SOC single point with band energies, 6 runs (8 atoms, 45 k-points, light settings): from 2.5 min (bands at 3 k-points) to 16 min (bands at 60 k-points) on 16 vCPUs (Intel Xeon), summing to 62 min.", "BoltzTraP2, band interpolation and Boltzmann transport, 2 runs (8 atoms, 8 bands): 13 s (262 irreducible k-points) and 16 s (298 irreducible k-points) on 4 vCPUs (AMD EPYC).", "BoltzTraP2, band interpolation and search for valleys (8 atoms, 8 bands, 262 irreducible k-points): 4 s on 4 vCPUs (AMD EPYC).", "Together these used 18 vCPU-hours."]}}